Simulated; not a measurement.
{"formula": "YI3", "space_group": "R-3", "property": "surface energy and band edges", "of": {"face": "(0 0 0 1)", "termination": "3 I, with 2 Y at 1.75 Å beneath it as cut"}, "method": {"name": "r²SCAN+rVV10 on a slab, with HSE06 for the band edges that are marked so", "program": "dft", "known_error": "In our tests on ten faces, ionisation energies were on average 0.4 eV off in HSE06 and 0.8 in r²SCAN, and up to 1.1 and 1.7 too low (MgO), and seven faces' affinities 0.3 and 0.4 eV off on average, and up to 0.9 and 1.2; the surface energy is untested."}, "notes": ["Layers, chains or molecules can stay where the learned potential left them, with forces under the limit, so the outer atoms' moves are unsure.", "The cut breaks no bond between nearest neighbours.", "The slab is bare and stoichiometric. A learned potential (PET-OMat) chose its cut and starting positions, from which r²SCAN+rVV10 relaxed it, with its middle held. A reconstruction may have been missed.", "The remaining notes are on the crystal's structure and ground state.", "The gap of a halide in r²SCAN+rVV10 is typically 25 to 35% too narrow, by our tests.", "With spin–orbit coupling a gap in r²SCAN+rVV10 is usually too narrow, so it needn't be nearer the real one than the gap without."], "values": {"surface_energy_J_per_m2": 0.097, "cleavage_energy_meV_per_A2": 12.1, "ionisation_energy_eV": 6.66, "electron_affinity_eV": 3.57, "ionisation_energy_hse06_eV": 6.99, "electron_affinity_hse06_eV": 3.32, "gap_at_face_eV": 3.09, "tensile_surface_stress_averaged_over_directions_N_per_m": 0.0, "outer_atoms_move_out_from_slab_middle_A": {"I": 0.0}}, "structure": {"cell": {"a": 7.493, "c": 20.812}, "sites": [["Y", "6c", 0, 0, 0.1663], ["I", "18f", 0.0009, 0.3423, 0.4158]], "relaxed_in": "r²SCAN+rVV10", "starting_structure": "a measured one from the Crystallography Open Database", "slab": {"atoms": 24, "thickness_A": 20.8, "surface_cell": {"a": 7.49, "b": 7.49, "gamma": 120.0}}}, "ground_state": {"method": "r²SCAN+rVV10", "program": "dft", "energy_above_hull_meV_per_atom": 0, "magnetic_order": "none"}, "notes_on_the_results": {"notes": ["The values leave out spin–orbit coupling, which takes the crystal's gap from 3.09 to 2.77 eV, and can move both band edges."]}, "run_times": {"this_property": ["The learned potential PET-OMat, first guess at the structure, which DFT may not use (8 atoms): 10 s on 4 vCPUs (AMD EPYC).", "The learned potential PET-OMat, screening and relaxations of candidate slabs, 3 runs (at most 128 atoms): from 38 s (1 face) to 3.7 min (14 faces) on 16 vCPUs, summing to 5.2 min.", "r²SCAN+rVV10 relaxation in a fixed cell, 6 runs (cell with vacuum): from 9 s (16 atoms, 9 k-points, 2 steps) to 69 s (48 atoms, 3 k-points, 8 steps) on 16 vCPUs, summing to 3.5 min.", "r²SCAN+rVV10 single point, 6 runs: from 8 s (8 atoms, 36 k-points) to 28 s (24 atoms, 9 k-points, cell with vacuum) on 4 vCPUs, summing to 94 s.", "r²SCAN+rVV10 single point, 6 runs (cell with vacuum): from 8 s (24 atoms, 4 k-points) to 34 s (48 atoms, 6 k-points) on 16 vCPUs (AMD EPYC), summing to 1.8 min.", "r²SCAN+rVV10 single point with band energies, 3 runs (cell with vacuum): from 16 s (24 atoms, 9 k-points, bands at 8 k-points) to 85 s (48 atoms, 6 k-points, bands at 17 k-points) on 16 vCPUs (AMD EPYC), summing to 2.3 min.", "r²SCAN+rVV10 single point with band energies, 2 runs (8 atoms, bands at 1 k-point): 7 s (16 k-points) and 7 s (25 k-points) on 4 vCPUs (AMD EPYC).", "HSE06 single point with band energies (8 atoms, 16 k-points, bands at 1 k-point): 14 s on 16 vCPUs (AMD EPYC).", "HSE06 single point, 3 runs (cell with vacuum): from 16 s (16 atoms, 4 k-points) to 63 s (32 atoms, 2 k-points) on 16 vCPUs, summing to 2.0 min.", "Together these used 4.1 vCPU-hours.", "These runs were for 3 cuts of its faces together."]}}